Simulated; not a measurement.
{"formula": "C7H5ClN2O", "space_group": "P2_1/c", "property": "effective masses", "method": {"name": "r²SCAN+rVV10 without spin–orbit coupling or phonons, as the bare bands' conductivity masses, averaged over each edge's carriers at 300 K", "program": "The DFT code and BoltzTraP2 26.3.1"}, "notes": ["A carrier's mass is the harmonic mean over directions.", "The distance to the next band is the least at one k-point, among the states within 0.1 eV of the edge.", "Values are capped at 50 mₑ. A heavier mass is only rough, and the interpolation's noise can make it far too light.", "Coordinates of k are in the reciprocal axes of the conventional cell.", "The remaining notes are on the crystal's structure and ground state.", "In a crystal of molecules, the gap in r²SCAN+rVV10 was typically 35 to 45% narrower than by G₀W₀ in our tests."], "values": {"electron_mass_mₑ": 6.5, "electron_masses_by_direction_mₑ": {"along b": 2.9, "at 6° from a": 11, "at 6° from the normal to the ab plane": "over 50"}, "electron_density_of_states_mass_mₑ": 6.8, "effective_density_of_conduction_states_at_300_K_per_cm3": 4.5e+20, "conduction_bottom_at": "near k = (0.5, 0.46, 0)", "distance_to_the_next_conduction_band_eV": 0.0, "hole_mass_mₑ": 3.6, "hole_masses_by_direction_mₑ": {"along b": 1.7, "along [10−1]": 5.2, "at 22° from the normal to the bc plane": 27}, "hole_density_of_states_mass_mₑ": 5.0, "effective_density_of_valence_states_at_300_K_per_cm3": 2.8e+20, "valence_top_at": "near k = (0.28, 0, 0.29)", "distance_to_the_next_valence_band_eV": 0.0}, "structure": {"cell": {"a": 9.281, "b": 3.67, "c": 19.954, "beta": 105.68}, "sites": [["C", "4e", 0.061, 0.182, 0.1186], ["C", "4e", 0.1005, 0.4351, 0.6877], ["C", "4e", 0.1675, 0.14, 0.0831], ["C", "4e", 0.2414, 0.5849, 0.7167], ["C", "4e", 0.294, 0.1301, 0.0065], ["C", "4e", 0.3083, 0.5145, 0.6115], ["C", "4e", 0.3484, 0.6317, 0.6803], ["H", "4e", 0.0474, 0.7001, 0.9055], ["H", "4e", 0.0219, 0.0918, 0.2187], ["H", "4e", 0.2419, 0.172, 0.4083], ["H", "4e", 0.4219, 0.1381, 0.9382], ["H", "4e", 0.4562, 0.7543, 0.7039], ["O", "4e", 0.1589, 0.2352, 0.0152], ["N", "4e", 0.3157, 0.1795, 0.9441], ["N", "4e", 0.3862, 0.5195, 0.5613], ["Cl", "4e", 0.2861, 0.7261, 0.8035]], "relaxed_in": "r²SCAN+rVV10", "starting_structure": "a measured one from the Crystallography Open Database"}, "ground_state": {"method": "r²SCAN+rVV10", "program": "dft", "energy_above_hull_meV_per_atom": 281, "magnetic_order": "none"}, "notes_on_the_results": {"notes": ["Electrons, whose edge lies at a point near k = (0.5, 0.46, 0): 2.85 mₑ along b, 11.2 at 6° from a and 50 at 6° from the normal to the ab plane, with a harmonic mean of 6.51. Their density-of-states mass, with all bands and valleys, is 6.84 mₑ. At the edge's own wavevector, the next band lies 0.02 eV higher. Among the states within 0.1 eV of the edge, that vertical distance falls to zero."], "on_the_method": {"known_error": "We have no test on crystals of molecules or on bands as narrow as its electrons' and holes', whose masses depend strongly on the functional, and whose real carriers often hop as small polarons."}}, "run_times": {"this_property": ["r²SCAN+rVV10 single point with band energies, 7 runs (64 atoms, 18 k-points): from 4 s (bands at 2 k-points) to 50 s (bands at 166 k-points) on 16 vCPUs, summing to 3.5 min.", "BoltzTraP2, band interpolation and Boltzmann transport (64 atoms, 8 bands, 351 irreducible k-points): 11 s on 4 vCPUs (Intel Xeon).", "Together these used 57 vCPU-minutes."]}}